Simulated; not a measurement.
{"formula": "BaCoCl4", "space_group": "I4_1/amd", "property": "magnetic ordering temperature, exchange couplings and magnons", "method": {"name": "r²SCAN+U+rVV10 (U = 2.3 eV on Co) fit to collinear orders' energies, with a classical Monte Carlo", "program": "The DFT code and UppASD 6.0.2", "known_error": "On oxides and fluorides with a U it was mostly too low, and came within a quarter of the measured ordering temperature for 7 of 9 in our first test but only 1 of 11 in a second, where it gave 0.1 to 2 times the measured one, and it was far too high for a ferromagnetic iodide."}, "notes": ["The couplings are from the energies of collinear orders, with the relaxed crystal held. 11 runs were made, in cells of up to 24 atoms. The k-meshes have 16 to 27 points.", "The magnons are from linear spin-wave theory without anisotropy.", "The Curie–Weiss temperature is much rougher than an ordering temperature, and can have the wrong sign where couplings compete.", "A coupling's neighbours are the number of such pairs that an atom of its first site has, on average.", "With the same couplings, quantum spins S would have mean-field and Curie–Weiss temperatures (S + 1)/S times as large as these classical ones.", "With a U the couplings and magnons may still be too strong. Classical spins order too low, which can hide that in the temperature.", "The remaining notes are on the crystal's structure and ground state.", "In our tests on five chlorides and bromides, the gap in r²SCAN with a U was up to 1.5 eV too narrow.", "r²SCAN+U+rVV10 can choose the wrong magnetic order, or give one to a crystal that really has none."], "caution": "Some of these results are doubtful; see the notes after them.", "structure": {"origin_choice": 2, "cell": {"a": 9.582, "c": 8.218}, "sites": [["Ba", "4a", 0, 0.75, 0.125], ["Co", "4b", 0, 0.25, 0.375], ["Cl", "16h", 0, 0.0675, 0.1987]], "relaxed_in": "r²SCAN+U+rVV10 (U = 2.3 eV on Co)", "starting_structure": "a calculated one from the Alexandria database"}, "values": {"neel_temperature_K": 4.9, "mean_field_temperature_K": 7.6, "curie_weiss_temperature_K": -7.6, "model_keeps_the_order": true, "magnon_bandwidth_meV": 1.3, "fastest_magnon_speed_km_per_s": 1.2, "slowest_magnon_speed_km_per_s": 0.67, "mean_spins_with_what_they_induce_μB": {"Co": 3.0}, "chief_couplings": [{"pair": "Co–Co", "distance_Å": 7.81, "neighbours": 4, "spins": "opposed", "J_meV": -0.49}]}, "ground_state": {"method": "r²SCAN+U+rVV10", "program": "dft", "energy_above_hull_meV_per_atom": 65, "magnetic_order": "antiferromagnetic"}, "notes_on_the_results": {"notes": ["They are fitted to E = −Σ J e·e over pairs of unit vectors, so a positive J favours parallel spins. There are 4 couplings, out to 8.2 Å, which take in those of longer bonds. Of the couplings, 3 are too small to tell from none, and taken as none. The fit misses the energies by 0.08 meV per spin, where those energies span 2.0 meV per spin. So large a misfit could hide weak couplings that matter, so the results are rough.", "All of one atom's couplings add up to: Co +1.96 meV. In such a sum each counts as positive where it favours this order. In the model, parallel spins lie 2.0 meV per spin above this order, with the structure held.", "In the model this order is stable against every small turn, so no spiral, canting or other order lies lower."]}, "run_times": {"this_property": ["r²SCAN+U+rVV10 single point, 2 runs (12 atoms, 3×3×3 k-mesh, spin-polarised): 14 to 19 s each on 4 vCPUs (Intel Xeon).", "r²SCAN+U+rVV10 single point, 9 runs (24 atoms, spin-polarised): from 12 s (3×3×3 k-mesh) to 35 s (18 k-points) on 16 vCPUs, summing to 3.1 min.", "UppASD, classical Heisenberg Monte Carlo temperature scan with the model's ground state and spin waves (2 spins and 4 couplings per cell, supercells of some thousands of spins): 19 s on 16 vCPUs (AMD EPYC).", "Together these used 58 vCPU-minutes."]}}